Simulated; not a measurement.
{"formula": "Ca2IrN2", "space_group": "I4/mmm", "property": "orbital make-up of the electronic states", "method": {"name": "r²SCAN, with Löwdin's projections of the states", "program": "our DFT code", "known_error": "In our tests on 61 crystals, our DFT code and VASP agreed within 0.05 eV on a centre and 1 point on a share nine times in ten, but another choice of orbitals often changes a share by 10 to 60% of itself, and typically moves a centre by 0.1 eV, or by 0.3 for an early metal's d and 0.7 for a metal's p."}, "notes": ["Our DFT code projects the states on free atoms' orbitals, made orthogonal by Löwdin's method, and our own script averages over energy, so counts and shares are approximate.", "A shell's centre is the mean energy of the middle 80% of its filled states, over all its element's atoms, and its marks are the means around their 10% and 90% points. Its count includes its share of the bonds, so a formally empty shell has one too.", "What a shell has below the lowest energy that is counted, as in the 2s bands of N, O and F, is left out, so its count can be short.", "Energies are from the Fermi level, and states are counted down to −12 eV. A shell may have gaps between its marks, so its centre is a mean and needn't be a level. Weight in a distant band can pull a mark far out, and the centre too.", "Densities of states are of both spins, and are converged to about 5%, except beside narrow peaks and in dips. Those at the Fermi level are averaged over about 0.1 eV, so beside a steep edge they take in its tail.", "The rest of the states lies in shells that aren't named, such as most elements' outer s, or in no orbital, as between the atoms. Most metals' empty p shells aren't projected on, so their neighbours' counts and shares take in part of that weight.", "The empty d shell of Ca is projected on for the shares, and not for the counts.", "The d shell of Ca is wide enough to take in part of the neighbours' states, so its weight at the Fermi level can be too high.", "These states are calculated without spin–orbit coupling, which would split Ir 5d."], "caution": "The crystal's structure or ground state is in some doubt; see the notes after the results.", "structure": {"cell": {"a": 3.639, "c": 12.132}, "sites": [["Ca", "4e", 0, 0, 0.3521], ["Ir", "2a", 0, 0, 0], ["N", "4e", 0, 0, 0.1524]], "relaxed_in": "r²SCAN", "starting_structure": "a calculated one, made by putting other elements into a structure from the Materials Project or the Crystallography Open Database and relaxing it with the learned potential PET-OMat"}, "values": {"filled_shells": {"Ir 5d": {"electrons_per_atom": 7.4, "centre_eV": -3.41, "lower_mark_eV": -5.7, "upper_mark_eV": -1.1}, "N 2p": {"electrons_per_atom": 4.4, "centre_eV": -3.78, "lower_mark_eV": -5.9, "upper_mark_eV": -2.0}}, "states_at_the_fermi_level_per_eV_per_atom": 0.39, "mean_states_per_eV_per_atom_in_ranges_from_the_fermi_level": {"−1.5 to 0 eV": 0.26, "−0.3 to 0 eV": 0.5, "0 to 0.3 eV": 0.45, "0 to 1.5 eV": 0.45}, "shares_at_the_fermi_level_percent": {"Ir 5d": 43, "N 2p": 35, "Ca 3d": 18, "the rest": 4}, "states_at_the_fermi_level_per_eV_per_atom_of_its_element": {"Ca 3d": 0.18, "Ir 5d": 0.85, "N 2p": 0.35}}, "ground_state": {"method": "r²SCAN", "program": "our DFT code", "energy_above_hull_meV_per_atom": 2, "magnetic_order": "antiferromagnetic"}, "notes_on_the_results": {"notes": ["Within 1.5 eV of the Fermi level the density of states, per eV and atom and averaged over about 0.1 eV, is highest (0.77) at +0.50 eV. It stays above half of that from −0.28 to +1.03 eV. Within 1.5 eV of the Fermi level it is lowest (0.076) at −0.65 eV.", "The remaining notes are on the crystal's structure and ground state.", "DFT often gives a metal weak moments that the real one lacks, so this one's may not be real."]}, "run_times": {"this_property": ["Our DFT code, r²SCAN single point with density of states, 2 runs (10 atoms, 300 k-points, 1,944-point k-mesh for the density of states, spin-polarised): 26 to 28 s each on 16 vCPUs (AMD EPYC).", "Of these, the runs added for the analysis of the shells (methods run: r²SCAN) used 6.9 vCPU-minutes.", "Of these, the runs added for the analysis of the Fermi level (methods run: r²SCAN) used 7.5 vCPU-minutes.", "A calculation may also rest on runs that weren't added for it."]}}